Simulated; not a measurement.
{"fragment": "CH3CH2CH2CH", "formula": "C4H8", "face": "TiSi(210)", "about": "Part of a network of reactions for the thermal atomic layer deposition of TiSi on itself. The slab was cut from the crystal at rev-vdW-DF2's lattice (a = 6.520, b = 3.632, c = 4.994 Å), and is 8.2 Å thick, with its lowest 56% of atoms held and Si outermost. In rev-vdW-DF2 it had the lowest surface energy of 38 endings of 9 low-index faces that aren't polar, each in its smallest cell, at chemical potentials midway between those of the film's equilibria with its two neighbouring solids. In rev-vdW-DF2's tests of this slab with Cl, CO and an adatom, a finer k-mesh than the energies' moved an energy of adsorption by up to 0.005 eV (0.3%), a wider cell (where the site was the same) by 0.006 eV (0.4%), and more held layers by 0.03 eV (1.6%), where the percentages are of those energies' mean size.", "method": "Plane-wave PAW DFT. rev-vdW-DF2 made the structures and vibrations, from starts that learned potentials proposed, and r²SCAN+rVV10, optB88-vdW and RPBE are single points on those structures. optB88-vdW is close kin to rev-vdW-DF2, so their agreement shows little, and RPBE has no dispersion, so it binds large fragments too weakly. A star marks what is adsorbed. Each fragment is alone in its cell on a clean face, where a film that grows is crowded and rough. Energies are electronic, with no zero-point energy unless they say so. The slab is Ti32Si32, with its lowest 36 atoms held, in a cell of 0.97 nm² by 25 Å, with a dipole correction. Its k-mesh is 2×2 shifted for structures and 3×3 shifted for energies, which are extrapolated from a Gaussian smearing of 0.2 eV. Each energy had a search for lower electronic states. rev-vdW-DF2's also tested for a magnet, and the other methods have spin only where it found one. Free molecules and solids were relaxed in rev-vdW-DF2 too, in cells and meshes of their own, and each method has one cutoff for them and the slab. Atoms count as bonded within 1.22 times the sum of their covalent radii plus 0.1 Å, and hollows of different stacking aren't told apart. Wavenumbers are with the slab held still, so by the reduced mass the stretch of a bond to one of its atoms is too low, by up to about half where that atom is much the lighter.", "search": "The learned potential PET-MAD relaxed 112 starts, which were made by docking it at random sites. It then tried 64 changes to the lowest. Another learned potential relaxed 144 more starts. DFT relaxed 5 of the proposed structures.", "known_errors": ["Against 9 binding energies of H, O and small molecules on Ru, Rh and Ir, derived from measurements, the mean absolute error was 0.33 eV (29% of the mean size) in rev-vdW-DF2, 0.49 (43%) in r²SCAN+rVV10, 0.33 (29%) in optB88-vdW and 0.29 (25%) in RPBE. In rev-vdW-DF2, all of them were too strong. RPBE's error is mostly that of NH₃ and two alkanes, which it binds too weakly or not at all. In rev-vdW-DF2, 7 differences between them of over 0.2 eV (0.61 on average) were 25% off, and 100% had the right sign. So rev-vdW-DF2 missed our pass mark (0.2 eV and 25%, with differences under 50% off and 85% right in sign). Trends between faces are barely tested. No measured case had a halogen, a precursor or a large ligand, or was on Mo or a compound.", "A random 75 early fragments were searched again, about three times as hard and from another seed. In rev-vdW-DF2 that found a state over 0.1 eV lower (3% of a mean formation energy) in 6 of them, by at most 0.8 eV. The larger ones among them had had about 50 to 65 starts on PET-MAD, where later ones have 112."], "first_starts_that_became_something_else_on_PET-MAD": {"CH3CH2CHCH2*": 2, "cyclo[CH(CH3)CH2CH2]*": 1, "CH3CH2CHCH* + H*": 1}, "formation_energy_eV": {"reaction": "4 CH4(g) → CH3CH2CH2CH* + 4 H2(g)", "rev-vdW-DF2": 2.1, "r²SCAN+rVV10": 2.43, "optB88-vdW": 2.11, "RPBE": 3.51, "range": "1.41 eV, 56% of their mean size (0.33 eV without RPBE)", "signs": "agree"}, "in_rev-vdW-DF2": {"bonded": "C to 1 Si and 2 Ti; H to 1 Ti (×2); C to 1 Ti", "bonds_to_the_slab_Å": {"C1–Si(s)": [1.89], "C1–Ti(s)": [2.2, 2.31], "H2–Ti(s)": [2.13], "C3–Ti(s)": [2.49], "H4–Ti(s)": [2.0]}, "own_bonds_Å": {"C1–C3": 1.51, "C3–H4": 1.16, "C3–C6": 1.53, "C6–C9": 1.53}, "bader_charge_e": -1.14, "bader_charges_e": {"C1": -1.14, "C3": -0.01, "C6": 0.06, "C9": 0.03}, "work_function_eV": {"clean": 4.59, "with_it": 4.05}, "d_band_centre_of_the_bonded_atoms_when_clean_eV": 1.05, "largest_move_of_a_slab_atom_Å": 0.22, "wavenumbers_cm-1": "48 62 116 187 213 246 272 352 443 626 659 707 832 870 1008 1050 1060 1085 1174 1218 1262 1279 1322 1365 1429 1447 1451 1533 2374 2700 2915 2925 2935 2960 2995 3013", "poses_and_their_eV_above_it_on_the_structures_mesh": [["C to 1 Si and 2 Ti; H to 1 Ti (×2); C to 1 Ti", 0.0], ["C to 1 Si and 2 Ti; H to 1 Ti", 0.38]], "structure_Å": "C1 0.00 0.00 0.97; H2 0.88 -0.63 1.28; C3 -1.08 -0.03 2.03; H4 -2.15 0.10 1.60; H5 -1.03 0.85 2.69; C6 -1.13 -1.32 2.86; H7 -0.22 -1.36 3.48; H8 -1.09 -2.19 2.18; C9 -2.38 -1.41 3.74; H10 -3.29 -1.42 3.12; H11 -2.44 -0.55 4.42; H12 -2.37 -2.33 4.34; Ti(s) 1.00 -1.10 -0.80; Ti(s) -1.74 0.13 -0.36; Si(s) 0.40 1.62 0.08"}, "run_times": ["a search for a fragment's poses with the learned potential PET-MAD (76 atoms): 385 s on 16 vCPUs (Intel Xeon).", "relaxations with a learned potential, and not DFT (76 atoms): 27 s on one shared H100.", "rev-vdW-DF2 relaxation of a slab, 6 runs (64 to 76 atoms): 52 to 389 s each on 16 vCPUs (AMD EPYC, Intel Xeon).", "rev-vdW-DF2 single point on a slab, with a search for lower electronic states, 3 runs (64 to 76 atoms): 60 to 517 s each on 16 vCPUs (AMD EPYC, Intel Xeon).", "r²SCAN+rVV10 single point on a slab, with a search for lower electronic states, 2 runs (64 to 76 atoms): 96 to 346 s each on 16 vCPUs (AMD EPYC, Intel Xeon).", "optB88-vdW single point on a slab, with a search for lower electronic states, 2 runs (64 to 76 atoms): 42 to 72 s each on 16 vCPUs (AMD EPYC, Intel Xeon).", "RPBE single point on a slab, with a search for lower electronic states, 2 runs (64 to 76 atoms): 32 to 35 s each on 16 vCPUs (AMD EPYC, Intel Xeon).", "rev-vdW-DF2 force constants of an adsorbate by finite differences in the DFT code, 2 runs (76 atoms): 435 to 975 s each on 16 vCPUs (AMD EPYC, Intel Xeon)."]}